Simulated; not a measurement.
{"formula": "AgAlTe2", "space_group": "I-42d", "property": "core-level shift in X-ray photoemission", "of": {"line": "Te 3d", "reference": "NiTe₂, in space group 164"}, "method": {"name": "r²SCAN without spin–orbit coupling, with a core electron taken out of one atom in a supercell of 64 atoms, and the valence electrons relaxed (ΔSCF). Our own script subtracts the reference crystal's result", "program": "VASP 6.6.1, with our DFT code and pydefect 0.10.1 for a charged supercell's images", "known_error": "In our tests on 31 lines of mostly covalent crystals with a gap and no oxygen or halogen, it missed the measured shifts by 0.3 eV on average, usually too high, and by about 0.9 in diamond, AlN and ZnS, while in ionic oxides most shifts were about 1 eV too high."}, "notes": ["The hole leaves the supercell charged. The screening part includes a correction of +0.22 eV for its periodic images, with the electrons' permittivity of 7.5 to 7.7 that our DFT code gives in r²SCAN.", "Counted from the valence band's top, as the known error's measurements of such crystals are too, a shift tells as much of that top as of the atom's charge. Counted from the Fermi level, as most spectra are, the line would lie higher by up to that top's real distance from the conduction band. The top is r²SCAN's, whose error differs between kinds of state, so a small shift between two crystals with unlike tops may be the functional's.", "If the valence band's top is mainly of the p states of Te, spin–orbit coupling would raise it, and the shift with it, by tenths of an eV.", "A positive shift is a higher binding energy than the reference's. The initial-state part is from the level's depth in the ground state, and the screening part is positive where the hole is screened less well than in the reference. Satellites, vibrations and surfaces are left out.", "The level's depth is from the crystal's own cell, and the screening part from two runs of the supercell with the same settings, with the hole and without. There the hole's atom is a species of its own, and the others may have softer PAW files.", "The reference was calculated at its measured structure.", "The remaining notes are on the crystal's structure and ground state.", "r²SCAN+rVV10 puts Cu's and Ag's filled d levels too high, so such a compound's gap is typically 0.6 to 1.1 eV too narrow, and can close.", "With spin–orbit coupling a gap in r²SCAN+rVV10 is usually too narrow, so it needn't be nearer the real one than the gap without."], "values": {"binding_energy_from_the_valence_band_top_eV": 572.52, "binding_energy_shift_eV": -0.1, "initial_state_part_eV": -1.16, "screening_part_eV": 1.06, "counted_from": "the valence band's top", "reference_counted_from": "the Fermi level"}, "structure": {"cell": {"a": 6.344, "c": 12.019}, "sites": [["Ag", "4a", 0, 0, 0], ["Al", "4b", 0, 0, 0.5], ["Te", "8d", 0.2706, 0.25, 0.125]], "relaxed_in": "r²SCAN+rVV10", "starting_structure": "a measured one from the Crystallography Open Database"}, "ground_state": {"method": "r²SCAN+rVV10", "program": "our DFT code", "energy_above_hull_meV_per_atom": 0, "magnetic_order": "none"}, "run_times": {"this_property": ["Our DFT code, r²SCAN DFPT permittivity and Born charges with their ground state (8 atoms, 75 k-points, 6×6×6 k-mesh for the density and further k-points of its own for the field's response): 39 s on 16 vCPUs (Intel Xeon).", "pydefect, image-charge correction: 1 s on 4 vCPUs (AMD EPYC).", "Its runs, timed or not, include those on its reference."]}}